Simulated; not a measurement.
{"material": "NiAl on 6H-SiC(000-1)", "family": "contacts to silicon carbide", "design": {"semiconductor": "6H-SiC", "face": "(000-1)", "contact": "NiAl"}, "name": "NiAl on 6H-SiC(000-1)", "semiconductor": "6H-SiC", "semiconductor_face": "(000-1)", "contact": "NiAl", "contact_structure": "CsCl type", "contact_space_group": "Pm-3m", "spin": "none, so any magnetic order is left out", "terminating_element": null, "segregated_element": null, "method": "Periodic cells of alternating semiconductor and contact, each with two interfaces and its own orientation of the contact, which takes the strain. The learned potential PET-MAD chose each cell's endings and arrangement. Our DFT code then relaxed all but the semiconductor's middle in r²SCAN (PAW, 480 eV). A barrier joins r²SCAN's Fermi level to the bulk's HSE06 band edges through the electrostatic potential in that middle, with spin–orbit coupling in the valence edge. It is the named face's, and the interface energy is the mean of that face's and the opposite one's. The interface energy is against the bulk semiconductor and the strained contact, whose strain energy is the learned potential's, at the chemical potentials given, which are in the middle of any range that is left free, and against the pure element for any added atoms. That with no reservoir has each cell at the potentials that favour it least, of those that the two crystals allow. A relaxation has settled once its forces are under 0.12 eV/Å and the next step promises under 0.03 eV, or once they are under 0.35 eV/Å and two steps have gained under 0.03 eV.", "check_against_measurements": {"summary": "This method failed its comparison with measurements on such contacts. Against 8 published barriers of cleanly laid or reacted contacts on bare 6H-SiC, it was 0.39 eV off (root mean square), and 0.18 eV too high on average. Seven more, on oxygen-covered 3C-SiC, were 0.71 eV too low. Over all 15, the difference between two contacts was 0.51 eV off, which is worse than the 0.41 eV of predicting none, and had the right sign in only 12 of 23 pairs that differ by 0.2 eV or more. Most compounds, and interface energies, are unchecked. The calculated gaps are 0.11 to 0.14 eV under the measured ones in Hara's thesis (Kyoto University). So these values are this method's, and aren't known to be a real contact's.", "properties": {}}, "notes": ["on this polar face the barrier is rough, as the potential's slope in the semiconductor's middle is followed in a straight line to the face", "every interface is clean and at 0 K; the search lets the outer 3 to 4 Å of each crystal mix, which for a reactive metal can take up most or all of the contact, as that may be only 11 Å thick", "the search is short and can miss the lowest arrangement, and the barriers have no image lowering or band bending", "the k-mesh is shifted to leave out the zone's centre, so states at a band's very edge aren't sampled; a negative barrier means that the Fermi level lies in the band, and its size is rough", "VASP supplied the band edges' small steps from the k-mesh to the true extrema, and the spin–orbit shift", "the search could add or remove outer atoms, so the element that meets the contact needn't be the one that usually ends this face"], "electron_barrier_eV": 1.07, "hole_barrier_eV": 1.84, "hse06_band_gap_eV": 2.91, "interface_energy_J_per_m2": 2.1, "interface_energy_with_no_reservoir_J_per_m2": 2.73, "values_are": "means over the cells", "cells_without_a_result": 0, "barrier_standard_error_eV": 0.25, "barrier_standard_error_is": "from these cells' scatter", "chemical_potentials_against_the_elements_eV": {"Si": -0.36, "C": -0.36, "Ni": -0.68, "Al": -0.68}, "cells": [{"contact_face": "(111)", "contact_strains_percent": [0.5, 0.5], "area_angstrom2": 57.4, "formula": "C56Al28Ni33Si63", "electron_barrier_eV": 1.32, "hole_barrier_eV": 1.59, "interface_energy_J_per_m2": 2.33, "rough_electron_barrier_at_the_opposite_face_eV": 1.12, "k_mesh": [4, 4, 1], "largest_force_eV_per_angstrom": 0.105, "relaxation_settled": true, "thickest_mixed_layer_angstrom": 0.0, "contact_atoms": 61, "contact_atoms_over_3.6_angstrom_from_the_semiconductors": 37, "structure_from_the_learned_potential": {"lattice_angstrom": [[6.153, 5.329, 0.0], [-7.692, 2.664, 0.0], [3.864, -0.49, 34.924]], "species": ["Al", "Al", "Al", "Al", "Ni", "Ni", "Ni", "Ni", "Al", "Al", "Al", "Al", "Ni", "Ni", "Ni", "Ni", "Ni", "Si", "Si", "Si", "Si", "Si", "Si", "Si", "C", "C", "C", "C", "C", "C", "C", "Si", "Si", "Si", "Si", "Si", "Si", "Si", "C", "C", "C", "C", "C", "C", "C", "Si", "Si", "Si", "Si", "Si", "Si", "Si", "C", "C", "C", "C", "C", "C", "C", "Si", "Si", "Si", "Si", "Si", "Si", "Si", "C", "C", "C", "C", "C", "C", "C", "Si", "Si", "Si", "Si", "Si", "Si", "Si", "C", "C", "C", "C", "C", "C", "C", "Si", "Si", "Si", "Si", "Si", "Si", "Si", "C", "C", "C", "C", "C", "C", "C", "Si", "Si", "Si", "Si", "Si", "Si", "Si", "C", "C", "C", "C", "C", "C", "C", "Si", "Si", "Si", "Si", "Si", "Si", "Si", "C", "C", "C", "C", "C", "C", "C", "Si", "Si", "Si", "Si", "Si", "Si", "Si", "Ni", "Ni", "Ni", "Ni", "Al", "Al", "Al", "Al", "Ni", "Ni", "Ni", "Ni", "Al", "Al", "Al", "Al", "Ni", "Ni", "Ni", "Ni", "Al", "Al", "Al", "Al", "Ni", "Ni", "Ni", "Ni", "Al", "Al", "Al", "Al", "Ni", "Ni", "Ni", "Ni", "Al", "Al", "Al", "Al", "Ni", "Ni", "Ni", "Ni"], "cartesian_positions_angstrom": [[-3.099, 1.809, -14.904], [-0.018, 4.464, -14.755], [-6.931, 3.149, -14.756], [-3.873, 5.815, -14.723], [-1.544, 6.256, -14.101], [-0.801, 2.249, -13.916], [-4.625, 3.587, -13.894], [2.285, 4.923, -13.894], [1.504, 2.686, -13.096], [0.712, 6.654, -13.0], [4.654, 5.346, -12.988], [-2.347, 4.102, -12.985], [-3.09, 1.816, -12.648], [0.049, 4.373, -12.325], [-6.888, 3.234, -12.327], [3.668, 3.158, -12.267], [-1.555, 6.236, -11.756], [1.487, 4.466, -10.457], [0.004, 1.723, -10.445], [-3.077, 1.78, -10.448], [-4.574, 4.464, -10.438], [-1.524, 4.427, -10.358], [0.006, 7.131, -10.358], [4.595, 4.448, -10.347], [3.033, 3.581, -9.797], [-0.002, 3.504, -9.787], [-6.111, 3.578, -9.778], [1.535, 6.222, -9.77], [-3.072, 3.556, -9.763], [-1.542, 0.891, -9.76], [-1.539, 6.221, -9.698], [3.066, 3.558, -7.875], [0.001, 3.544, -7.872], [1.538, 6.214, -7.878], [-6.144, 3.56, -7.866], [-3.079, 3.556, -7.873], [-1.536, 0.893, -7.872], [-1.538, 6.22, -7.837], [1.539, 2.667, -7.253], [3.077, 5.332, -7.257], [-4.612, 2.663, -7.255], [-1.54, 2.667, -7.253], [-3.087, 5.334, -7.252], [0.003, 5.321, -7.251], [0.007, 0.009, -7.249], [-4.613, 2.664, -5.352], [-3.08, 5.331, -5.349], [-1.538, 2.666, -5.352], [0.003, 5.326, -5.349], [0.003, 0.004, -5.348], [1.54, 2.666, -5.348], [3.078, 5.331, -5.353], [-6.15, 3.554, -4.722], [3.076, 3.555, -4.721], [-3.076, 3.554, -4.723], [-1.538, 6.218, -4.724], [-1.538, 0.889, -4.723], [0.0, 3.551, -4.721], [1.539, 6.217, -4.723], [-6.153, 3.553, -2.831], [3.077, 3.553, -2.831], [-3.077, 3.553, -2.831], [-1.538, 6.217, -2.831], [-1.538, 0.888, -2.831], [0.0, 3.553, -2.831], [1.538, 6.217, -2.831], [0.0, 1.776, -2.204], [1.538, 4.441, -2.204], [-4.615, 4.441, -2.204], [4.615, 4.441, -2.204], [-3.077, 1.776, -2.204], [-1.538, 4.441, -2.204], [0.0, 7.105, -2.204], [0.0, 1.776, -0.317], [1.538, 4.441, -0.317], [-4.615, 4.441, -0.317], [4.615, 4.441, -0.317], [-3.077, 1.776, -0.317], [-1.538, 4.441, -0.317], [0.0, 7.105, -0.317], [-4.615, 2.664, 0.307], [-3.077, 5.329, 0.307], [-1.538, 2.664, 0.307], [0.0, 5.329, 0.307], [0.0, 0.0, 0.307], [1.538, 2.664, 0.307], [3.077, 5.329, 0.307], [-4.615, 2.664, 2.2], [-3.077, 5.329, 2.2], [-1.538, 2.664, 2.2], [0.0, 5.329, 2.2], [0.0, 0.0, 2.2], [1.538, 2.664, 2.2], [3.077, 5.329, 2.2], [0.0, 1.776, 2.831], [1.538, 4.441, 2.831], [-4.615, 4.441, 2.831], [4.615, 4.441, 2.831], [-3.077, 1.776, 2.831], [-1.538, 4.441, 2.831], [0.0, 7.105, 2.831], [0.01, 1.784, 4.714], [1.539, 4.444, 4.725], [-4.616, 4.439, 4.711], [4.618, 4.424, 4.714], [-3.091, 1.778, 4.714], [-1.534, 4.436, 4.725], [-0.005, 7.1, 4.725], [-6.143, 3.551, 5.35], [3.073, 3.54, 5.35], [-3.084, 3.559, 5.349], [-1.533, 6.2, 5.375], [-1.538, 0.886, 5.276], [0.01, 3.562, 5.373], [1.523, 6.217, 5.374], [-1.539, 0.884, 7.12], [3.064, 3.539, 7.24], [-6.139, 3.544, 7.24], [-3.081, 3.566, 7.24], [0.008, 3.562, 7.283], [-1.531, 6.199, 7.286], [1.523, 6.214, 7.285], [-1.535, 2.644, 7.763], [3.09, 5.338, 7.764], [6.136, 5.33, 7.766], [-4.602, 2.657, 7.909], [-3.082, 5.339, 7.91], [1.528, 2.651, 7.908], [0.0, 5.324, 8.016], [-1.773, 2.417, 9.596], [-0.096, 0.323, 9.598], [3.41, 5.257, 9.598], [1.265, 2.247, 9.778], [-4.121, 2.631, 9.778], [-3.302, 5.773, 9.778], [0.001, 5.324, 10.054], [-4.616, 4.436, 11.106], [-1.558, 6.778, 11.126], [-0.478, 3.248, 11.126], [2.036, 5.948, 11.13], [-1.541, 0.885, 11.882], [-2.301, 4.704, 11.921], [1.687, 3.641, 11.925], [-5.539, 2.297, 11.928], [-0.0, 5.323, 12.706], [-3.124, 2.624, 12.737], [0.76, 1.385, 12.731], [3.9, 3.969, 12.737], [-4.616, 4.435, 13.581], [-0.766, 3.099, 13.569], [-1.543, 7.096, 13.57], [2.308, 5.772, 13.568], [-1.54, 0.88, 14.377], [-5.412, 2.211, 14.419], [1.552, 3.572, 14.418], [-2.293, 4.852, 14.415], [0.765, 1.335, 15.188], [-3.084, 2.649, 15.202], [3.857, 3.986, 15.202], [-0.001, 5.32, 15.214], [2.307, 5.758, 16.033], [-1.531, 7.1, 16.04], [-0.774, 3.101, 16.04], [-4.618, 4.434, 16.046], [-1.54, 0.876, 16.862], [-5.384, 2.211, 16.878], [1.536, 3.546, 16.879], [-2.306, 4.874, 16.866], [-0.012, 5.321, 17.699], [3.856, 3.976, 17.678], [-3.07, 2.661, 17.678], [0.762, 1.326, 17.647], [2.308, 5.761, 18.474], [-1.538, 7.088, 18.53], [-0.776, 3.102, 18.531], [-4.612, 4.433, 18.526], [-2.306, 4.874, 19.339], [1.524, 3.558, 19.373], [-5.371, 2.208, 19.368], [-1.543, 0.861, 19.352]]}, "structure_relaxed_in_r2scan": {"lattice_angstrom": [[6.153, 5.329, 0.0], [-7.692, 2.664, 0.0], [3.866, -0.474, 34.92]], "species": ["Al", "Al", "Al", "Al", "Ni", "Ni", "Ni", "Ni", "Al", "Al", "Al", "Al", "Ni", "Ni", "Ni", "Ni", "Ni", "Si", "Si", "Si", "Si", "Si", "Si", "Si", "C", "C", "C", "C", "C", "C", "C", "Si", "Si", "Si", "Si", "Si", "Si", "Si", "C", "C", "C", "C", "C", "C", "C", "Si", "Si", "Si", "Si", "Si", "Si", "Si", "C", "C", "C", "C", "C", "C", "C", "Si", "Si", "Si", "Si", "Si", "Si", "Si", "C", "C", "C", "C", "C", "C", "C", "Si", "Si", "Si", "Si", "Si", "Si", "Si", "C", "C", "C", "C", "C", "C", "C", "Si", "Si", "Si", "Si", "Si", "Si", "Si", "C", "C", "C", "C", "C", "C", "C", "Si", "Si", "Si", "Si", "Si", "Si", "Si", "C", "C", "C", "C", "C", "C", "C", "Si", "Si", "Si", "Si", "Si", "Si", "Si", "C", "C", "C", "C", "C", "C", "C", "Si", "Si", "Si", "Si", "Si", "Si", "Si", "Ni", "Ni", "Ni", "Ni", "Al", "Al", "Al", "Al", "Ni", "Ni", "Ni", "Ni", "Al", "Al", "Al", "Al", "Ni", "Ni", "Ni", "Ni", "Al", "Al", "Al", "Al", "Ni", "Ni", "Ni", "Ni", "Al", "Al", "Al", "Al", "Ni", "Ni", "Ni", "Ni", "Al", "Al", "Al", "Al", "Ni", "Ni", "Ni", "Ni"], "cartesian_positions_angstrom": [[-3.099, 1.791, -14.922], [-0.012, 4.448, -14.767], [-6.921, 3.14, -14.765], [-3.878, 5.804, -14.759], [-1.553, 6.241, -14.122], [-0.805, 2.234, -13.9], [-4.612, 3.571, -13.89], [2.289, 4.925, -13.894], [1.522, 2.687, -13.101], [0.697, 6.66, -13.007], [4.658, 5.309, -13.0], [-2.314, 4.101, -13.0], [-3.08, 1.809, -12.654], [0.083, 4.388, -12.332], [-6.912, 3.252, -12.338], [3.706, 3.091, -12.32], [-1.546, 6.235, -11.738], [1.465, 4.467, -10.444], [0.016, 1.714, -10.448], [-3.079, 1.781, -10.455], [-4.57, 4.491, -10.443], [-1.524, 4.421, -10.358], [0.015, 7.142, -10.359], [4.577, 4.446, -10.352], [3.018, 3.596, -9.767], [-0.01, 3.493, -9.769], [-6.096, 3.584, -9.763], [1.536, 6.222, -9.765], [-3.078, 3.56, -9.764], [-1.54, 0.893, -9.764], [-1.541, 6.224, -9.704], [3.06, 3.566, -7.868], [-0.003, 3.538, -7.871], [1.539, 6.216, -7.879], [-6.138, 3.563, -7.869], [-3.082, 3.557, -7.879], [-1.537, 0.896, -7.879], [-1.54, 6.222, -7.85], [1.536, 2.667, -7.238], [3.078, 5.336, -7.245], [-4.613, 2.663, -7.244], [-1.545, 2.668, -7.244], [-3.088, 5.337, -7.249], [-0.0, 5.321, -7.249], [0.007, 0.01, -7.247], [-4.614, 2.664, -5.352], [-3.081, 5.332, -5.354], [-1.54, 2.666, -5.352], [0.0, 5.327, -5.354], [0.002, 0.004, -5.354], [1.537, 2.666, -5.347], [3.077, 5.332, -5.352], [-6.152, 3.554, -4.718], [3.075, 3.556, -4.718], [-3.077, 3.555, -4.719], [-1.539, 6.219, -4.723], [-1.538, 0.89, -4.719], [-0.002, 3.553, -4.718], [1.537, 6.218, -4.719], [-6.153, 3.553, -2.831], [3.077, 3.553, -2.831], [-3.077, 3.553, -2.831], [-1.538, 6.217, -2.831], [-1.538, 0.888, -2.831], [0.0, 3.553, -2.831], [1.538, 6.217, -2.831], [0.0, 1.776, -2.204], [1.538, 4.441, -2.204], [-4.615, 4.441, -2.204], [4.615, 4.441, -2.204], [-3.077, 1.776, -2.204], [-1.538, 4.441, -2.204], [0.0, 7.105, -2.204], [0.0, 1.776, -0.317], [1.538, 4.441, -0.317], [-4.615, 4.441, -0.317], [4.615, 4.441, -0.317], [-3.077, 1.776, -0.317], [-1.538, 4.441, -0.317], [0.0, 7.105, -0.317], [-4.615, 2.664, 0.307], [-3.077, 5.329, 0.307], [-1.538, 2.664, 0.307], [0.0, 5.329, 0.307], [0.0, 0.0, 0.307], [1.538, 2.664, 0.307], [3.077, 5.329, 0.307], [-4.615, 2.664, 2.2], [-3.077, 5.329, 2.2], [-1.538, 2.664, 2.2], [0.0, 5.329, 2.2], [0.0, 0.0, 2.2], [1.538, 2.664, 2.2], [3.077, 5.329, 2.2], [0.0, 1.776, 2.831], [1.538, 4.441, 2.831], [-4.615, 4.441, 2.831], [4.615, 4.441, 2.831], [-3.077, 1.776, 2.831], [-1.538, 4.441, 2.831], [0.0, 7.105, 2.831], [0.01, 1.785, 4.719], [1.536, 4.445, 4.729], [-4.615, 4.44, 4.714], [4.618, 4.427, 4.719], [-3.089, 1.78, 4.719], [-1.533, 4.44, 4.729], [-0.004, 7.101, 4.729], [-6.144, 3.552, 5.346], [3.072, 3.542, 5.345], [-3.082, 3.561, 5.346], [-1.534, 6.204, 5.37], [-1.538, 0.887, 5.282], [0.008, 3.562, 5.37], [1.526, 6.218, 5.369], [-1.539, 0.886, 7.13], [3.068, 3.539, 7.238], [-6.14, 3.549, 7.239], [-3.083, 3.564, 7.24], [0.008, 3.561, 7.283], [-1.535, 6.203, 7.285], [1.525, 6.219, 7.281], [-1.539, 2.642, 7.771], [3.092, 5.337, 7.768], [6.135, 5.336, 7.772], [-4.605, 2.662, 7.906], [-3.083, 5.337, 7.908], [1.531, 2.654, 7.903], [0.001, 5.327, 7.997], [-1.782, 2.461, 9.611], [-0.058, 0.306, 9.613], [3.367, 5.218, 9.606], [1.282, 2.258, 9.776], [-4.136, 2.643, 9.78], [-3.297, 5.761, 9.784], [0.005, 5.328, 9.996], [-4.617, 4.437, 11.113], [-1.546, 6.717, 11.099], [-0.428, 3.298, 11.09], [1.979, 5.972, 11.094], [-1.548, 0.876, 11.903], [-2.31, 4.66, 11.914], [1.722, 3.658, 11.917], [-5.573, 2.32, 11.919], [0.004, 5.322, 12.699], [-3.176, 2.604, 12.764], [0.764, 1.433, 12.739], [3.949, 3.925, 12.742], [-4.622, 4.436, 13.582], [-0.778, 3.096, 13.541], [-1.543, 7.108, 13.547], [2.319, 5.76, 13.543], [-1.55, 0.884, 14.39], [-5.428, 2.202, 14.406], [1.547, 3.594, 14.407], [-2.288, 4.841, 14.402], [0.767, 1.346, 15.179], [-3.096, 2.646, 15.204], [3.868, 3.978, 15.192], [-0.007, 5.321, 15.205], [2.315, 5.733, 16.011], [-1.504, 7.119, 16.023], [-0.794, 3.103, 16.022], [-4.614, 4.44, 16.048], [-1.54, 0.873, 16.867], [-5.373, 2.207, 16.881], [1.535, 3.545, 16.883], [-2.309, 4.881, 16.87], [-0.011, 5.319, 17.663], [3.857, 3.974, 17.659], [-3.061, 2.658, 17.668], [0.768, 1.327, 17.627], [2.306, 5.757, 18.466], [-1.53, 7.086, 18.519], [-0.772, 3.109, 18.525], [-4.604, 4.435, 18.524], [-2.309, 4.884, 19.351], [1.52, 3.542, 19.397], [-5.361, 2.219, 19.384], [-1.535, 0.862, 19.363]]}}, {"contact_face": "(100)", "contact_strains_percent": [-6.0, -6.9], "area_angstrom2": 57.4, "formula": "C56Al40Ni41Si63", "electron_barrier_eV": 0.82, "hole_barrier_eV": 2.09, "interface_energy_J_per_m2": 1.87, "rough_electron_barrier_at_the_opposite_face_eV": 1.27, "k_mesh": [6, 4, 1], "largest_force_eV_per_angstrom": 0.097, "relaxation_settled": true, "thickest_mixed_layer_angstrom": 0.0, "contact_atoms": 81, "contact_atoms_over_3.6_angstrom_from_the_semiconductors": 57, "structure_from_the_learned_potential": {"lattice_angstrom": [[4.615, 2.664, 0.0], [-7.692, 7.993, 0.0], [1.272, 1.844, 38.356]], "species": ["Al", "Al", "Al", "Al", "Al", "Al", "Al", "Al", "Ni", "Ni", "Ni", "Ni", "Ni", "Ni", "Ni", "Ni", "Al", "Al", "Al", "Al", "Al", "Al", "Al", "Al", "Ni", "Si", "Si", "Si", "Si", "Si", "Si", "Si", "C", "C", "C", "C", "C", "C", "C", "Si", "Si", "Si", "Si", "Si", "Si", "Si", "C", "C", "C", "C", "C", "C", "C", "Si", "Si", "Si", "Si", "Si", "Si", "Si", "C", "C", "C", "C", "C", "C", "C", "Si", "Si", "Si", "Si", "Si", "Si", "Si", "C", "C", "C", "C", "C", "C", "C", "Si", "Si", "Si", "Si", "Si", "Si", "Si", "C", "C", "C", "C", "C", "C", "C", "Si", "Si", "Si", "Si", "Si", "Si", "Si", "C", "C", "C", "C", "C", "C", "C", "Si", "Si", "Si", "Si", "Si", "Si", "Si", "C", "C", "C", "C", "C", "C", "C", "Si", "Si", "Si", "Si", "Si", "Si", "Si", "C", "C", "C", "C", "C", "C", "C", "Si", "Si", "Si", "Si", "Si", "Si", "Si", "Ni", "Ni", "Ni", "Ni", "Ni", "Ni", "Ni", "Ni", "Al", "Al", "Al", "Al", "Al", "Al", "Al", "Al", "Ni", "Ni", "Ni", "Ni", "Ni", "Ni", "Ni", "Ni", "Al", "Al", "Al", "Al", "Al", "Al", "Al", "Al", "Ni", "Ni", "Ni", "Ni", "Ni", "Ni", "Ni", "Ni", "Al", "Al", "Al", "Al", "Al", "Al", "Al", "Al", "Ni", "Ni", "Ni", "Ni", "Ni", "Ni", "Ni", "Ni"], "cartesian_positions_angstrom": [[-2.608, 5.803, -16.119], [2.391, 2.504, -16.118], [-3.963, 8.15, -16.12], [-1.245, 3.471, -16.115], [0.08, 1.17, -16.118], [1.06, 4.802, -16.114], [-0.292, 7.142, -16.117], [-6.26, 6.823, -16.12], [-2.137, 7.64, -14.586], [-4.441, 6.309, -14.558], [-3.059, 3.941, -14.555], [-5.8, 8.69, -14.555], [-3.489, 10.01, -14.532], [-0.76, 5.283, -14.528], [0.573, 3.0, -14.482], [2.892, 4.31, -14.482], [-6.313, 6.842, -13.079], [-0.302, 7.089, -13.078], [-3.964, 8.157, -13.035], [-2.601, 5.793, -13.033], [1.089, 4.786, -12.939], [0.082, 1.203, -12.939], [2.427, 2.442, -12.93], [-1.28, 3.527, -12.93], [-4.511, 6.273, -11.734], [3.041, 1.8, -10.45], [-1.54, 4.401, -10.446], [1.519, 4.447, -10.435], [-0.006, 1.76, -10.433], [-6.167, 7.128, -10.369], [0.01, 7.084, -10.366], [-3.051, 7.123, -10.319], [-3.091, 8.906, -9.784], [-1.528, 6.197, -9.782], [0.002, 3.539, -9.78], [3.063, 3.566, -9.78], [1.539, 0.894, -9.767], [-3.075, 3.552, -9.765], [-4.618, 6.218, -9.694], [3.073, 3.559, -7.885], [0.002, 3.548, -7.885], [1.539, 0.895, -7.872], [-3.072, 3.552, -7.871], [-3.083, 8.893, -7.868], [-1.533, 6.209, -7.867], [-4.613, 6.22, -7.834], [0.003, 5.325, -7.255], [-0.002, 0.007, -7.255], [-1.544, 7.992, -7.254], [1.54, 2.667, -7.255], [-1.537, 2.667, -7.254], [-3.072, 5.327, -7.243], [-4.615, 8.001, -7.245], [-4.615, 7.999, -5.346], [-3.072, 5.327, -5.345], [-1.541, 7.993, -5.349], [-1.536, 2.664, -5.355], [0.002, 5.327, -5.353], [-0.0, 0.003, -5.353], [1.54, 2.667, -5.355], [1.538, 0.89, -4.722], [-4.615, 6.217, -4.723], [-3.076, 8.883, -4.721], [-3.076, 3.551, -4.721], [-1.536, 6.218, -4.721], [3.077, 3.553, -4.722], [0.001, 3.553, -4.722], [1.538, 0.888, -2.831], [-4.615, 6.217, -2.831], [-3.077, 8.882, -2.831], [-3.077, 3.553, -2.831], [-1.538, 6.217, -2.831], [3.077, 3.553, -2.831], [0.0, 3.553, -2.831], [0.0, 1.776, -2.204], [-6.153, 7.105, -2.204], [-4.615, 9.77, -2.204], [0.0, 7.105, -2.204], [-3.077, 7.105, -2.204], [1.538, 4.441, -2.204], [-1.538, 4.441, -2.204], [0.0, 1.776, -0.317], [-6.153, 7.105, -0.317], [-4.615, 9.77, -0.317], [0.0, 7.105, -0.317], [-3.077, 7.105, -0.317], [1.538, 4.441, -0.317], [-1.538, 4.441, -0.317], [-4.615, 7.993, 0.307], [-3.077, 5.329, 0.307], [-1.538, 7.993, 0.307], [-1.538, 2.664, 0.307], [0.0, 5.329, 0.307], [0.0, 0.0, 0.307], [1.538, 2.664, 0.307], [-4.615, 7.993, 2.2], [-3.077, 5.329, 2.2], [-1.538, 7.993, 2.2], [-1.538, 2.664, 2.2], [0.0, 5.329, 2.2], [0.0, 0.0, 2.2], [1.538, 2.664, 2.2], [0.0, 1.776, 2.831], [-6.153, 7.105, 2.831], [-4.615, 9.77, 2.831], [0.0, 7.105, 2.831], [-3.077, 7.105, 2.831], [1.538, 4.441, 2.831], [-1.538, 4.441, 2.831], [-0.006, 1.779, 4.703], [-6.157, 7.108, 4.704], [-4.613, 9.762, 4.704], [0.005, 7.102, 4.731], [-3.075, 7.096, 4.703], [1.54, 4.445, 4.731], [-1.546, 4.435, 4.718], [1.528, 0.9, 5.325], [-4.622, 6.229, 5.345], [-3.07, 8.864, 5.326], [-3.069, 3.556, 5.418], [-1.539, 6.205, 5.342], [3.086, 3.538, 5.345], [-0.008, 3.555, 5.341], [1.513, 0.916, 7.194], [-3.062, 8.841, 7.195], [-1.538, 6.201, 7.216], [-0.011, 3.556, 7.215], [-4.641, 6.258, 7.224], [3.102, 3.506, 7.224], [-3.062, 3.556, 7.35], [-1.509, 7.947, 7.842], [1.516, 2.708, 7.841], [-3.022, 10.579, 7.836], [-4.653, 8.076, 7.836], [-0.013, 5.318, 7.894], [-3.11, 5.408, 7.904], [-1.481, 2.591, 7.905], [-4.884, 8.512, 9.697], [-2.758, 10.157, 9.698], [1.37, 2.992, 9.721], [-1.336, 7.679, 9.722], [-3.383, 5.925, 9.742], [-1.172, 2.089, 9.745], [-0.016, 5.316, 9.796], [-5.438, 6.784, 10.981], [3.158, 2.548, 10.981], [0.838, 1.228, 10.985], [-3.13, 8.094, 10.988], [-4.145, 4.441, 11.156], [1.776, 4.841, 11.16], [-0.457, 3.555, 11.2], [-1.761, 5.812, 11.201], [-2.68, 9.995, 12.686], [-4.988, 8.661, 12.687], [-0.943, 1.648, 12.75], [-3.655, 6.343, 12.75], [-2.302, 3.994, 12.767], [1.373, 2.976, 12.775], [-1.345, 7.685, 12.775], [0.015, 5.333, 12.857], [3.203, 2.473, 14.327], [-5.482, 6.856, 14.326], [-3.178, 8.188, 14.319], [0.892, 1.138, 14.325], [-0.463, 3.467, 14.324], [-1.838, 5.848, 14.326], [1.862, 4.81, 14.334], [-4.127, 4.526, 14.336], [0.011, 5.328, 15.893], [-1.341, 7.668, 15.909], [-2.679, 9.99, 15.936], [-0.943, 1.657, 15.918], [-2.294, 3.997, 15.901], [-3.646, 6.341, 15.916], [-4.986, 8.66, 15.936], [1.361, 2.99, 15.911], [-4.122, 4.495, 17.487], [-5.465, 6.822, 17.501], [0.879, 1.167, 17.505], [-0.468, 3.502, 17.494], [-1.811, 5.827, 17.487], [-3.156, 8.155, 17.517], [3.184, 2.499, 17.501], [1.837, 4.832, 17.49], [0.012, 5.332, 19.077], [-1.328, 7.655, 19.088], [-2.678, 9.994, 19.089], [-0.95, 1.666, 19.078], [-2.295, 4.0, 19.075], [-3.64, 6.32, 19.087], [-4.99, 8.658, 19.088], [1.36, 3.0, 19.079], [-4.116, 4.49, 20.668], [-5.468, 6.824, 20.686], [0.876, 1.17, 20.664], [-0.464, 3.497, 20.651], [-1.809, 5.82, 20.68], [-3.16, 8.156, 20.639], [3.183, 2.504, 20.676], [1.841, 4.834, 20.652]]}, "structure_relaxed_in_r2scan": {"lattice_angstrom": [[4.615, 2.664, 0.0], [-7.692, 7.993, 0.0], [1.268, 1.842, 38.419]], "species": ["Al", "Al", "Al", "Al", "Al", "Al", "Al", "Al", "Ni", "Ni", "Ni", "Ni", "Ni", "Ni", "Ni", "Ni", "Al", "Al", "Al", "Al", "Al", "Al", "Al", "Al", "Ni", "Si", "Si", "Si", "Si", "Si", "Si", "Si", "C", "C", "C", "C", "C", "C", "C", "Si", "Si", "Si", "Si", "Si", "Si", "Si", "C", "C", "C", "C", "C", "C", "C", "Si", "Si", "Si", "Si", "Si", "Si", "Si", "C", "C", "C", "C", "C", "C", "C", "Si", "Si", "Si", "Si", "Si", "Si", "Si", "C", "C", "C", "C", "C", "C", "C", "Si", "Si", "Si", "Si", "Si", "Si", "Si", "C", "C", "C", "C", "C", "C", "C", "Si", "Si", "Si", "Si", "Si", "Si", "Si", "C", "C", "C", "C", "C", "C", "C", "Si", "Si", "Si", "Si", "Si", "Si", "Si", "C", "C", "C", "C", "C", "C", "C", "Si", "Si", "Si", "Si", "Si", "Si", "Si", "C", "C", "C", "C", "C", "C", "C", "Si", "Si", "Si", "Si", "Si", "Si", "Si", "Ni", "Ni", "Ni", "Ni", "Ni", "Ni", "Ni", "Ni", "Al", "Al", "Al", "Al", "Al", "Al", "Al", "Al", "Ni", "Ni", "Ni", "Ni", "Ni", "Ni", "Ni", "Ni", "Al", "Al", "Al", "Al", "Al", "Al", "Al", "Al", "Ni", "Ni", "Ni", "Ni", "Ni", "Ni", "Ni", "Ni", "Al", "Al", "Al", "Al", "Al", "Al", "Al", "Al", "Ni", "Ni", "Ni", "Ni", "Ni", "Ni", "Ni", "Ni"], "cartesian_positions_angstrom": [[-2.601, 5.806, -16.141], [2.396, 2.511, -16.142], [-3.959, 8.158, -16.137], [-1.237, 3.474, -16.14], [0.084, 1.18, -16.148], [1.071, 4.801, -16.146], [-0.281, 7.138, -16.158], [-6.261, 6.837, -16.155], [-2.116, 7.65, -14.622], [-4.454, 6.303, -14.604], [-3.05, 3.936, -14.573], [-5.805, 8.705, -14.57], [-3.472, 10.015, -14.554], [-0.751, 5.303, -14.559], [0.572, 3.021, -14.499], [2.91, 4.303, -14.5], [-6.301, 6.861, -13.073], [-0.279, 7.092, -13.07], [-3.953, 8.135, -13.095], [-2.618, 5.817, -13.089], [1.122, 4.776, -12.934], [0.087, 1.24, -12.928], [2.455, 2.429, -12.928], [-1.278, 3.566, -12.934], [-4.503, 6.281, -11.716], [3.018, 1.81, -10.454], [-1.539, 4.374, -10.456], [1.506, 4.452, -10.43], [-0.006, 1.739, -10.431], [-6.163, 7.129, -10.362], [0.016, 7.082, -10.365], [-3.046, 7.122, -10.317], [-3.096, 8.907, -9.786], [-1.525, 6.187, -9.784], [-0.001, 3.523, -9.762], [3.051, 3.566, -9.759], [1.536, 0.886, -9.74], [-3.078, 3.55, -9.741], [-4.616, 6.214, -9.688], [3.065, 3.558, -7.882], [-0.001, 3.54, -7.883], [1.538, 0.89, -7.867], [-3.074, 3.551, -7.868], [-3.087, 8.894, -7.875], [-1.533, 6.202, -7.874], [-4.614, 6.218, -7.834], [0.002, 5.321, -7.245], [-0.006, 0.005, -7.244], [-1.548, 7.989, -7.251], [1.536, 2.663, -7.237], [-1.54, 2.664, -7.238], [-3.074, 5.327, -7.234], [-4.615, 7.996, -7.233], [-4.616, 7.996, -5.346], [-3.075, 5.326, -5.347], [-1.543, 7.991, -5.353], [-1.539, 2.664, -5.352], [-0.0, 5.325, -5.354], [-0.004, 0.002, -5.353], [1.537, 2.665, -5.352], [1.536, 0.888, -4.714], [-4.617, 6.216, -4.718], [-3.077, 8.882, -4.715], [-3.078, 3.551, -4.714], [-1.538, 6.216, -4.715], [3.075, 3.552, -4.714], [-0.002, 3.552, -4.714], [1.538, 0.888, -2.831], [-4.615, 6.217, -2.831], [-3.077, 8.882, -2.831], [-3.077, 3.553, -2.831], [-1.538, 6.217, -2.831], [3.077, 3.553, -2.831], [0.0, 3.553, -2.831], [0.0, 1.776, -2.204], [-6.153, 7.105, -2.204], [-4.615, 9.77, -2.204], [0.0, 7.105, -2.204], [-3.077, 7.105, -2.204], [1.538, 4.441, -2.204], [-1.538, 4.441, -2.204], [0.0, 1.776, -0.317], [-6.153, 7.105, -0.317], [-4.615, 9.77, -0.317], [0.0, 7.105, -0.317], [-3.077, 7.105, -0.317], [1.538, 4.441, -0.317], [-1.538, 4.441, -0.317], [-4.615, 7.993, 0.307], [-3.077, 5.329, 0.307], [-1.538, 7.993, 0.307], [-1.538, 2.664, 0.307], [0.0, 5.329, 0.307], [0.0, 0.0, 0.307], [1.538, 2.664, 0.307], [-4.615, 7.993, 2.2], [-3.077, 5.329, 2.2], [-1.538, 7.993, 2.2], [-1.538, 2.664, 2.2], [0.0, 5.329, 2.2], [0.0, 0.0, 2.2], [1.538, 2.664, 2.2], [0.0, 1.776, 2.831], [-6.153, 7.105, 2.831], [-4.615, 9.77, 2.831], [0.0, 7.105, 2.831], [-3.077, 7.105, 2.831], [1.538, 4.441, 2.831], [-1.538, 4.441, 2.831], [-0.007, 1.781, 4.707], [-6.16, 7.108, 4.708], [-4.615, 9.761, 4.708], [0.005, 7.103, 4.738], [-3.075, 7.095, 4.707], [1.539, 4.444, 4.738], [-1.545, 4.436, 4.721], [1.524, 0.9, 5.319], [-4.624, 6.233, 5.34], [-3.073, 8.861, 5.319], [-3.067, 3.556, 5.413], [-1.54, 6.204, 5.337], [3.086, 3.536, 5.341], [-0.011, 3.555, 5.338], [1.513, 0.915, 7.194], [-3.063, 8.843, 7.194], [-1.541, 6.203, 7.218], [-0.012, 3.553, 7.219], [-4.645, 6.259, 7.223], [3.1, 3.502, 7.225], [-3.071, 3.553, 7.357], [-1.51, 7.947, 7.833], [1.514, 2.707, 7.833], [-3.018, 10.575, 7.83], [-4.655, 8.082, 7.829], [-0.022, 5.313, 7.889], [-3.115, 5.413, 7.899], [-1.483, 2.585, 7.904], [-4.878, 8.507, 9.694], [-2.755, 10.166, 9.694], [1.374, 2.98, 9.711], [-1.34, 7.689, 9.711], [-3.379, 5.919, 9.738], [-1.175, 2.097, 9.745], [-0.014, 5.315, 9.786], [-5.417, 6.776, 10.966], [3.163, 2.576, 10.958], [0.855, 1.228, 10.978], [-3.121, 8.11, 10.972], [-4.147, 4.435, 11.14], [1.772, 4.84, 11.15], [-0.438, 3.558, 11.184], [-1.746, 5.832, 11.172], [-2.674, 9.996, 12.704], [-4.978, 8.662, 12.703], [-0.938, 1.652, 12.756], [-3.647, 6.344, 12.754], [-2.3, 4.003, 12.766], [1.38, 2.982, 12.783], [-1.336, 7.685, 12.781], [0.016, 5.343, 12.855], [3.202, 2.486, 14.357], [-5.472, 6.849, 14.355], [-3.168, 8.181, 14.347], [0.892, 1.149, 14.351], [-0.468, 3.481, 14.336], [-1.831, 5.842, 14.356], [1.861, 4.824, 14.354], [-4.116, 4.522, 14.371], [0.015, 5.33, 15.918], [-1.336, 7.67, 15.923], [-2.675, 9.992, 15.938], [-0.941, 1.665, 15.929], [-2.29, 3.998, 15.929], [-3.642, 6.342, 15.933], [-4.982, 8.661, 15.938], [1.362, 2.998, 15.92], [-4.123, 4.504, 17.496], [-5.466, 6.829, 17.504], [0.883, 1.168, 17.502], [-0.463, 3.499, 17.51], [-1.813, 5.836, 17.498], [-3.155, 8.162, 17.521], [3.188, 2.498, 17.496], [1.842, 4.831, 17.507], [0.013, 5.337, 19.093], [-1.327, 7.663, 19.108], [-2.677, 9.997, 19.106], [-0.945, 1.662, 19.095], [-2.295, 4.006, 19.092], [-3.64, 6.327, 19.109], [-4.988, 8.662, 19.108], [1.368, 2.996, 19.098], [-4.117, 4.489, 20.701], [-5.47, 6.829, 20.721], [0.875, 1.173, 20.698], [-0.461, 3.497, 20.669], [-1.804, 5.821, 20.711], [-3.159, 8.161, 20.684], [3.187, 2.512, 20.715], [1.843, 4.839, 20.671]]}}], "notes_on_the_results": {"notes": ["the search could add or remove atoms at the chemical potentials given, as if from a reservoir, and the interface energy includes what that gained; had the two crystals been their only source, with pure elements left over, the same cells would give 2.73 J/m², or less if those elements reacted in turn"]}, "run_times": ["structure search with the learned potential PET-MAD, 4 runs (101 to 200 atoms): 426 to 1,091 s each on 16 vCPUs (AMD EPYC, Intel Xeon).", "r²SCAN relaxation in our DFT code, 2 runs (180 to 200 atoms): 106 to 240 s each on 16 vCPUs (Intel Xeon).", "r²SCAN single point in our DFT code (180 atoms): 1,304 s on 16 vCPUs (Intel Xeon).", "r²SCAN single point in our DFT code (200 atoms): 369 s on 16 vCPUs (Intel Xeon)."]}